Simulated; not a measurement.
{"formula": "MnRh12Ir3", "space_group": "P4/mmm", "property": "magnetic ground state among collinear orders", "method": {"name": "r²SCAN", "program": "dft", "known_error": "On metals of V to Ni other than oxides and halides in our tests, it told rightly whether a magnet has a net moment or is an antiferromagnet in 82 of 96, made strong magnets' net moments 14% too large on average, and gave moments to 13 of 22 that have no magnetic order. Its competing phases and elements may have used any of our builds. Put on one zero, their energies agreed within 0.13 meV per atom in nine of ten, but about one magnetic run in fifty ended in another state."}, "notes": ["The moments are spins alone, and a site's is that within a sphere whose radius is about 0.4 of its atom's shortest bond.", "A label such as Rh3 counts that element's sites, in the structure's order.", "The values with spin–orbit coupling rest on a further run, with no atom moved and the spins started along c. All the others leave it out.", "Plain r²SCAN's moments in the antiferromagnetic metals that we tested were about right where the measured ones are large, but 1 to 2 μB too high where those are about 2 μB or less. Plain r²SCAN also gives moments, small or large, to many metals that have no magnetic order."], "caution": "Some of these results are doubtful; see the notes after them.", "structure": {"cell": {"a": 3.807, "c": 15.255}, "sites": [["Mn", "1a", 0, 0, 0], ["Rh", "1c", 0.5, 0.5, 0], ["Rh", "1d", 0.5, 0.5, 0.5], ["Rh", "2h", 0.5, 0.5, 0.2504], ["Rh", "4i", 0, 0.5, 0.1263], ["Rh", "4i", 0, 0.5, 0.3748], ["Ir", "1b", 0, 0, 0.5], ["Ir", "2g", 0, 0, 0.25]], "relaxed_in": "r²SCAN", "starting_structure": "a calculated one from the Alexandria database"}, "values": {"magnetic_order": "antiferromagnetic", "kind_of_order_is_decided_in_this_method": true, "net_moment_μB_per_formula_unit": 0.0, "site_moments_μB": {"Mn": [3.77, -3.77], "Rh3": [0.11, -0.11], "Rh4": [0.1, -0.1], "Rh5": [0.03, -0.03], "Ir2": [0.12, -0.12]}, "with_spin_orbit": {"sizes_of_spin_moments_μB": {"Mn": 3.77}}, "without_it_on_the_same_k_points": {"sizes_of_spin_moments_μB": {"Mn": 3.77}}, "list_of_orders": [{"order": "the ground state's order (spins opposed in none of the Mn–Mn pairs at 3.81 Å and all at 15.26 Å)", "energy_meV_per_magnetic_atom": -7.2}, {"order": "parallel spins", "energy_meV_per_magnetic_atom": 0}, {"order": "spins opposed in all of the Mn–Mn pairs at 3.81 Å and all at 15.26 Å", "energy_meV_per_magnetic_atom": 5.9}, {"order": "spins opposed in all of the Mn–Mn pairs at 3.81 Å and half at 15.26 Å", "energy_meV_per_magnetic_atom": 12.5}]}, "ground_state": {"method": "r²SCAN", "program": "dft", "energy_above_hull_meV_per_atom": 15}, "notes_on_the_results": {"notes": ["By their coarse meshes of k-points, the list's energies can be several meV off.", "Spins are parallel out to 15.23 Å, and opposed in all of the Mn–Mn pairs at 15.26 Å and in none at 15.70 Å. The spins form alternating (001) layers, 15.3 Å apart.", "This is the lowest state found from seven collinear starts. The list's distances and energies, per Mn, are from rougher runs with fewer k-points, on the structure relaxed from parallel spins. With the full k-points, and relaxed only where that promised a gain, this state lies 8.8 meV per Mn below parallel spins. Relaxing this order promised next to no gain, so its structure is the one to which the parallel start relaxed. The list leaves out further states, from +13.6 up."]}}